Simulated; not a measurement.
{"formula": "Ag2ZrTe3", "space_group": "P2_1/m", "property": "orbital make-up of the electronic states", "method": {"name": "r²SCAN+rVV10, with Löwdin's projections of the states", "program": "our DFT code", "known_error": "In our tests on 61 crystals, our DFT code and VASP agreed within 0.05 eV on a centre and 1 point on a share nine times in ten, but another choice of orbitals often changes a share by 10 to 60% of itself, and typically moves a centre by 0.1 eV, or by 0.3 for an early metal's d and 0.7 for a metal's p."}, "notes": ["Our DFT code projects the states on free atoms' orbitals, made orthogonal by Löwdin's method, and our own script averages over energy, so counts and shares are approximate.", "A shell's centre is the mean energy of the middle 80% of its filled states, over all its element's atoms, and its marks are the means around their 10% and 90% points. Its count includes its share of the bonds, so a formally empty shell has one too.", "Energies are from the valence-band top, and states are counted down to −12 eV, or −17 for Zr 4d, Te 5s and Te 5p. A shell may have gaps between its marks, so its centre is a mean and needn't be a level. Weight in a distant band can pull a mark far out, and the centre too.", "The shares of the highest filled and the lowest empty state are means over any states that are degenerate with them. Those within 0.3 eV can differ, since a flatter band nearby can outweigh that state.", "The rest of the states lies in shells that aren't named, such as most elements' outer s, or in no orbital, as between the atoms. Most metals' empty p shells aren't projected on, so their neighbours' counts and shares take in part of that weight.", "These states are calculated without spin–orbit coupling, which would split Te 5p.", "The remaining notes are on the crystal's structure and ground state.", "r²SCAN+rVV10 puts Cu's and Ag's filled d levels too high, so such a compound's gap is typically 0.6 to 1.1 eV too narrow, and can close."], "caution": "The crystal's structure or ground state is in some doubt; see the notes after the results.", "structure": {"cell": {"a": 7.793, "b": 4.093, "c": 10.917, "beta": 99.71}, "sites": [["Ag", "2e", 0.0625, 0.25, 0.4249], ["Ag", "2e", 0.5952, 0.25, 0.0784], ["Zr", "2e", 0.2347, 0.25, 0.7121], ["Te", "2e", 0.5806, 0.25, 0.8153], ["Te", "2e", 0.7023, 0.25, 0.4749], ["Te", "2e", 0.9511, 0.25, 0.1674]], "relaxed_in": "r²SCAN+rVV10", "starting_structure": "a calculated one from the Alexandria database"}, "values": {"filled_shells": {"Ag 4d": {"electrons_per_atom": 9.8, "centre_eV": -4.99, "lower_mark_eV": -5.8, "upper_mark_eV": -3.4}, "Zr 4d": {"electrons_per_atom": 3.0, "centre_eV": -2.81, "lower_mark_eV": null, "upper_mark_eV": -1.2}, "Te 5s": {"electrons_per_atom": 1.8, "centre_eV": -11.39, "lower_mark_eV": -12.0, "upper_mark_eV": -7.5}, "Te 5p": {"electrons_per_atom": 4.5, "centre_eV": -2.79, "lower_mark_eV": -5.4, "upper_mark_eV": -1.1}}, "shares_within_0.3_eV_of_the_valence_band_top_percent": {"Te 5p": 62, "Zr 4d": 23, "Ag 4d": 13, "the rest": 2}, "shares_within_0.3_eV_of_the_conduction_band_bottom_percent": {"Zr 4d": 74, "Te 5p": 15, "Ag 4d": 3, "Te 5s": 1, "the rest": 7}, "shares_of_the_highest_filled_state_percent": {"Te 5p": 70, "Zr 4d": 16, "Ag 4d": 12, "the rest": 2}, "shares_of_the_lowest_empty_state_percent": {"Zr 4d": 78, "Te 5p": 9, "Ag 4d": 2, "Te 5s": 2, "the rest": 9}}, "ground_state": {"method": "r²SCAN+rVV10", "program": "our DFT code", "energy_above_hull_meV_per_atom": 44, "magnetic_order": "none"}, "notes_on_the_results": {"notes": ["Part of Zr 4d lies far down, among the s bands, which pull its lower mark down to −7.4 eV, so that isn't given as a value.", "The remaining notes are on the crystal's structure and ground state.", "Another structure of this formula, one built by analogy with a form of Cu₂ZrTe₃, in space group C2/m, lies 38 meV per atom below the crystal."]}, "run_times": {"this_property": ["Our DFT code, r²SCAN+rVV10 single point with density of states (12 atoms, 84 k-points, 672-point k-mesh for the density of states): 45 s on 16 vCPUs (Intel Xeon)."]}}